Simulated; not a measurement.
{"formula": "Mg4Ta2O9", "space_group": "P-3c1", "property": "the electronic and static permittivities, Born charges and optical vibrations at Γ", "method": {"name": "the dielectric response, starting from the crystal as relaxed in PBE+D3", "program": "our DFT code", "run_in": "PBE+D3", "as_run": ["Our DFT code calculated the response to a field and the vibrations at Γ by perturbation theory in PBE+D3, for the relaxed crystal. The k-mesh may be coarse for the vibrations. It wasn't refined further, since a small error in their forces would change the static permittivity by under 4%."], "by_quantity": ["birefringence: PBE+D3, of the electrons alone, at long wavelengths; in size", "refractive index: PBE+D3, of the electrons alone, at long wavelengths"], "in_general": "Perturbation theory gives the electronic permittivity and, except in most magnets, the Born charges. Where it can't take the ground state's functional, another stands in. Harmonic vibrations give the ions' part. Against measurements, r²SCAN's electronic permittivity was typically 5% off (HSE06's 2%), at worst 31% high or 66% low, and the top frequency 3%. Across 120 crystals, r²SCAN's static permittivity was typically 4% off below 20, and 21% above. Our DFT code gives the electrons' response and force constants. A repeat uses VASP. Our own scripts take slopes where runs give only forces or Berry phases, impose symmetry and sum rules, find the modes, and apply Gonze and Lee's formulas."}, "caution": "Some of these results are doubtful; see the notes after them.", "structure": {"cell": {"a": 5.17, "c": 14.049}, "sites": [["Mg", "4d", "1/3", "2/3", 0.0168], ["Mg", "4d", "1/3", "2/3", 0.3091], ["Ta", "4c", 0, 0, 0.1425], ["O", "6f", 0.2893, 0, 0.25], ["O", "12g", 0.0283, 0.3471, 0.9154]], "relaxed_in": "PBE+D3", "starting_structure": "a measured one from the Crystallography Open Database"}, "values": {"electronic_permittivity": 3.82, "static_permittivity": 12.5, "refractive_index": 1.954, "birefringence": 0.021, "lowest_optical_vibration_at_Γ_in_cm⁻¹": 74, "highest_vibration_at_Γ_without_the_longitudinal_shift_in_cm⁻¹": 800, "highest_vibration_at_Γ_with_the_longitudinal_shift_in_cm⁻¹": 800}, "notes_on_the_results": {"notes": ["Our DFT code calculated the response to a field and the vibrations at Γ by perturbation theory in PBE+D3, for the relaxed crystal. The k-mesh may be coarse for the vibrations. It wasn't refined further, since a small error in their forces would change the static permittivity by under 4%.", "Electronic permittivity ε∞, with the ions held: 3.85 in the plane of a and b and 3.76 along c, with a mean of 3.82. Well below the gap and above the vibrations, the mean gives a refractive index of 1.954, and the birefringence is 0.021, with the lower index for a field along c.", "Born charges in e, as means over directions: Mg1 +2.49, Mg2 +2.09 (principal values +1.57, +2.35 and +2.35), Ta +5.11, O1 −2.13 (principal values −2.68, −2.36 and −1.37), O2 −2.16 (principal values −3.56, −1.61 and −1.32).", "Static permittivity, with the ions free and the cell held: 11.9 in the plane of a and b and 13.7 along c, with a mean of 12.5. Of the 8.70 that the ions add to the mean, 1.96 comes from the vibration at 282 cm⁻¹ (kinetic energy 77% O and 17% Mg), 1.29 from that at 292 cm⁻¹ (60% O and 40% Mg) and 0.88 from that at 375 cm⁻¹ (80% O and 19% Mg). The lowest vibration that adds 0.1 or more is at 210 cm⁻¹ (55% O, 31% Mg and 14% Ta), and adds 0.11. The polar vibrations' mean frequency, weighted by what each adds and taken over inverse squares, is 334 cm⁻¹. That leaves out those under 188 cm⁻¹, which together add only 0.10.", "Optical vibrations at Γ, without the longitudinal shift, run from 74 to 800 cm⁻¹, and number 87. The lowest one's kinetic energy is 71% Ta, 16% O and 13% Mg, and the highest one's 97% O. With the field that a long polar wave brings, the polar vibrations reach 790 cm⁻¹ at most, so the highest frequency is still the 800 of one that isn't polar."]}, "run_times": {"this_calculation": ["Our DFT code, PBE+D3 DFPT Γ-point phonons, permittivity and Born charges with their ground state (30 atoms, 36 k-points, 36-point k-mesh for the field's response in a reduced basis): 2.3 min on 16 vCPUs (AMD EPYC)."]}}